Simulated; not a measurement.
{"formula": "Li4Be3(PO4)3Cl", "space_group": "P-43n", "property": "lattice thermal conductivity", "of": {"temperature_K": 300}, "method": {"name": "the phonons' Boltzmann equation with three-phonon, four-phonon and isotope scattering, and wave-like tunnelling between branches, on forces from r²SCAN", "program": "The DFT code, phono3py 4.13 and FourPhonon 1.3, with our own scripts for the force constants", "known_error": "In our test of r²SCAN near 300 K on 44 crystals that are bonded in three dimensions, it lay typically 13% above single crystals' measured values and 50% above polycrystals', and one in ten was off by a factor of 2."}, "notes": ["The conductivity is a mean over directions, for the perfect lattice as it is at 0 K, whether or not that survives to this temperature.", "The force constants were fitted to the forces in 32 randomly displaced supercells, with Born charges found by perturbation theory with r²SCAN.", "The strongest bonds set the cubic forces' share, which says little of a loosely held atom.", "The carriers' medians are weighted by the heat that each mode carries, and that of the free path needn't be the product of the other two. These medians follow whichever modes still carry the heat, so more scattering can raise them.", "Branches are counted from the lowest at each wavevector.", "The phonons' mesh has 125 wavevectors, and a listed mode's share of the heat is that of all its equivalent wavevectors together. The modes nearest Γ also stand for the longer waves that the mesh misses, so their shares, and those of the lowest frequencies, depend on the mesh.", "Tunnelling between branches is in the conductivity, and is left out of the shares of the heat and of the medians.", "The crystal is taken as perfectly ordered, and any mixing of its elements on one kind of site, as in a solid solution, would usually lower the conductivity, and greatly if their masses differ widely.", "Wavevectors q are in the reciprocal axes of the conventional cell.", "The remaining notes are on the crystal's structure and ground state.", "The gap in r²SCAN is typically 20 to 30% too narrow, by our tests."], "structure": {"cell": {"a": 8.013}, "sites": [["Li", "8e", 0.1745, 0.1745, 0.1745], ["Be", "6c", 0.25, 0.5, 0], ["P", "6d", 0.25, 0, 0.5], ["O", "24i", 0.085, 0.3649, 0.6434], ["Cl", "2a", 0, 0, 0]], "relaxed_in": "r²SCAN", "starting_structure": "a measured one from the Crystallography Open Database"}, "values": {"conductivity_W_per_m_K": 15, "isotopically_pure_conductivity_W_per_m_K": 15, "conductivity_in_100_nm_grains_W_per_m_K": 6.7, "frequency_below_which_heat_is_carried_in_100_nm_grains_cm-1": {"50%": 87, "90%": 229}, "percent_of_heat_by_the_lowest_three_branches_in_100_nm_grains": 65, "lattice_thermal_diffusivity_mm2_per_s": 6.6, "isochoric_heat_capacity_MJ_per_m3_K": 2.26, "heat_carriers": {"median_free_path_nm": 120, "median_speed_km_per_s": 4.0, "median_lifetime_ps": 30, "percent_of_heat_capacity_that_carries_half_the_heat": 0.77}, "frequency_below_which_heat_is_carried_cm-1": {"50%": 61, "90%": 165}, "percent_of_heat_by_frequency_cm-1": {"0 to 50": 30, "50 to 75": 23, "75 to 100": 27, "100 to 125": 6, "125 to 150": 2, "150 to 175": 3, "175 to 200": 2, "200 to 225": 2, "over 225": 5}, "percent_of_heat_by_branch": {"1": 37, "2": 33, "3": 13, "4": 2, "5": 1, "6": 0, "7 to 138": 14}, "modes_that_carry_the_most_heat": [{"branch": 1, "at": "q = (1/5, 0, 0)", "equivalent_wavevectors": 6, "frequency_cm-1": 38, "speed_km_per_s": 4.5, "lifetime_ps": 100, "percent_of_heat": 10.6}, {"branch": 2, "at": "q = (1/5, 0, 0)", "equivalent_wavevectors": 6, "frequency_cm-1": 38, "speed_km_per_s": 4.5, "lifetime_ps": 100, "percent_of_heat": 10.6}, {"branch": 1, "at": "q = (1/5, 1/5, 0)", "equivalent_wavevectors": 12, "frequency_cm-1": 47, "speed_km_per_s": 3.9, "lifetime_ps": 72, "percent_of_heat": 9.2}, {"branch": 2, "at": "q = (1/5, 1/5, 0)", "equivalent_wavevectors": 12, "frequency_cm-1": 54, "speed_km_per_s": 4.2, "lifetime_ps": 47, "percent_of_heat": 7.0}, {"branch": 1, "at": "q = (2/5, 1/5, 0)", "equivalent_wavevectors": 24, "frequency_cm-1": 76, "speed_km_per_s": 3.8, "lifetime_ps": 32, "percent_of_heat": 6.2}, {"branch": 3, "at": "q = (1/5, 1/5, 0)", "equivalent_wavevectors": 12, "frequency_cm-1": 87, "speed_km_per_s": 7.0, "lifetime_ps": 12, "percent_of_heat": 5.0}, {"branch": 3, "at": "q = (1/5, 0, 0)", "equivalent_wavevectors": 6, "frequency_cm-1": 60, "speed_km_per_s": 7.0, "lifetime_ps": 20, "percent_of_heat": 4.9}, {"branch": 1, "at": "q = (1/5, 1/5, 1/5)", "equivalent_wavevectors": 8, "frequency_cm-1": 60, "speed_km_per_s": 4.0, "lifetime_ps": 47, "percent_of_heat": 3.8}], "heat_capacity_weighted_anharmonic_linewidth_percent_of_frequency": 0.99, "cubic_forces_at_classical_thermal_displacements_percent_of_harmonic": 14, "four_phonon_percent_of_heat_carrying_phonons_scattering": 6, "tunnelling_percent_of_conductivity": 4}, "ground_state": {"method": "r²SCAN", "program": "dft", "energy_above_hull_meV_per_atom": 0, "magnetic_order": "none"}, "notes_on_the_results": {"notes": ["The conductivity would be 6% higher without four-phonon scattering, and unchanged in the relaxation-time approximation.", "Our own correction for the longest sound waves, which phono3py's mesh samples poorly, gives 20% of the conductivity.", "The grains' walls are taken to scatter every phonon. The conductivity in grains includes 0.63 W/(m K) of tunnelling, which was calculated again with the walls' scattering added to the modes' widths.", "Tunnelling isn't calculated again for the mean values without four-phonon scattering and with one isotope of each element, but is held at 0.64 W/(m K).", "By the fitted force constants, the lowest optical mode at Γ is 116 cm⁻¹, with 87% of its kinetic energy on Cl; and the lowest mode of the waves that double the cell, at X, is 88 cm⁻¹, moving the atoms mostly across the wavevector, with 45% of its kinetic energy on O, 22% on Cl and 21% on P. A mode can be low because its atoms are heavy, so these shares needn't show which atom is held most loosely.", "A separate calculation of its harmonic spectrum, by frozen waves, found no imaginary mode at its own wavevectors."]}, "run_times": {"this_property": ["Drawing of randomly displaced supercells: 3 s on 4 vCPUs (AMD EPYC).", "r²SCAN single point, 36 runs: from 9 s (184 atoms, 2 k-points) to 32 s (230 atoms, 4 k-points) on 16 vCPUs (AMD EPYC), summing to 11 min.", "r²SCAN DFPT permittivity and Born charges with their ground state (46 atoms, 3×3×3 k-mesh, further k-points of its own for the field's response): 18 s on 16 vCPUs (AMD EPYC).", "phono3py and FourPhonon, phonon Boltzmann transport with three-phonon scattering and randomly sampled four-phonon processes, after a fit of force constants to given forces (46 atoms, 125 three-phonon q-points): 4.0 min on 16 vCPUs (AMD EPYC).", "Together these used 4.2 vCPU-hours."]}}